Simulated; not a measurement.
{"formula": "ThZrN2Te", "space_group": "P2_1/m", "property": "electric field gradients and quadrupole couplings", "method": {"name": "r²SCAN", "program": "dft", "known_error": "In our tests on 74 crystals, 83 quadrupole couplings of various elements lay typically 10% from the measured ones, and within 25% four times in five, though small ones can be far off."}, "notes": ["The gradients are for atoms at rest. Vzz is the tensor's principal value of largest size. A coupling is the size of eQVzz/h, for the isotope's tabulated quadrupole moment Q (Stone, IAEA, INDC(NDS)-0833, 2021). A site's number counts its element's sites in the structure's order.", "Spin–orbit coupling is left out, which can move the gradients at and beside Th and Te. In our tests it moved some heavy elements' by next to nothing, and Bi's in Bi₂Se₃ by over half.", "We haven't compared a gradient at Th with measurement, so the known error doesn't cover it.", "The remaining notes are on the crystal's structure and ground state.", "The gap in r²SCAN is typically 20 to 30% too narrow, by our tests."], "structure": {"cell": {"a": 7.006, "b": 4.138, "c": 7.777, "beta": 110.31}, "sites": [["Th", "2e", 0.176, 0.25, 0.4299], ["Zr", "2e", 0.1317, 0.25, 0.9205], ["N", "2e", 0.9855, 0.25, 0.6298], ["N", "2e", 0.9818, 0.25, 0.1095], ["Te", "2e", 0.5329, 0.25, 0.2356]], "relaxed_in": "r²SCAN", "starting_structure": "a calculated one from the Alexandria database"}, "values": {"sites": {"Th": {"Vzz_1e21_V_per_m2": 20.7, "asymmetry": 0.31, "isotope": "229Th", "quadrupole_coupling_size_MHz": 1555, "highest_NQR_line_MHz": 458}, "Zr": {"Vzz_1e21_V_per_m2": 12.4, "asymmetry": 0.56, "isotope": "91Zr", "quadrupole_coupling_size_MHz": 52.8, "highest_NQR_line_MHz": 15.0}, "N1": {"Vzz_1e21_V_per_m2": -0.83, "asymmetry": 0.62, "Vzz_axis": "along b", "isotope": "14N", "quadrupole_coupling_size_MHz": 0.412, "highest_NQR_line_MHz": 0.373}, "N2": {"Vzz_1e21_V_per_m2": -1.26, "asymmetry": 0.36, "Vzz_axis": "towards a neighbouring Zr", "isotope": "14N", "quadrupole_coupling_size_MHz": 0.625, "highest_NQR_line_MHz": 0.525}, "Te": {"Vzz_1e21_V_per_m2": -7.05, "asymmetry": 0.52}}}, "ground_state": {"method": "r²SCAN", "program": "dft", "energy_above_hull_meV_per_atom": 14, "magnetic_order": "none"}, "notes_on_the_results": {"notes": ["By Löwdin's projections, N1's p orbital along the axis of Vzz holds 1.36 electrons, and the two across it 1.38 each on average; N2's p orbital along the axis of Vzz holds 1.41 electrons, and the two across it 1.39 each on average. These counts move charge from anions to cations, so they compare only between sites with like neighbours, and to about 0.03 electron. In our tests an imbalance of under 0.2 electron followed the gradient poorly."]}, "run_times": {"this_property": ["r²SCAN single point with electric field gradients (10 atoms, 180 k-points): 58 s on 4 vCPUs (Intel Xeon).", "r²SCAN single point (10 atoms, 180 k-points): 61 s on 4 vCPUs (Intel Xeon).", "Together these used 7.9 vCPU-minutes."]}}